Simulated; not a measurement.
{"material": "CuAu(101) on C(0001) (graphite structure)", "family": "metal films on covalent crystals", "design": {"metal": "CuAu(101)", "substrate": "graphite(0001)"}, "interface": "CuAu(101) on C(0001) (graphite structure)", "metal_structure": "L1₀", "model": "A clean film on a clean face, at 0 K. It is strained to a common cell with at least six of its atoms to a layer, and never to a smaller one or a multiple of that, even where the two lattices match, so it usually meets the face at many different sites. The work of adhesion is the work to part them, or twice the metal's surface energy if that is less. The contact angle follows from it by the Young–Dupré equation.", "method": "r²SCAN+rVV10 with PAW at 450 eV, in the DFT code. The learned potential PET-MAD searched for the face's reconstruction and the film's placing, and DFT relaxed the lowest that it found, with the ceramic's lower half held and the film's outer layers rigid. There is no dipole correction. The ceramic's surface energy is for a slab 50 Å thick, with four times the layers of the one under the film and all its atoms free, by r²SCAN+rVV10, with its own PAW datasets and a smooth cutoff centred on 450 eV, with a dipole correction and 0.05 eV of smearing. A slab half as thick gives the same within 1%. Each material's crystal, the ceramic's surface energy, the metal's and an insulator's band edges were calculated once beforehand, and aren't among this design's timed runs. The crystals and edges are from the DFT code, and a surface energy whose method isn't given above is from the DFT code.", "check_against_measurements": {"summary": "This method failed its check. The work of adhesion was compared with published wetting, mostly read at second hand. Nearly all is of liquid drops, whose works were divided by 0.78, the median ratio of the liquids' measured tensions to the calculated surface energies. On 27 pairs, changes were 0.65 J/m² off, where 0.45 was allowed and predicting none gives 0.61, and the values were 0.7 J/m² too high on average, perhaps because the measured faces were oxidised. Changes of metal on one crystal were 0.44 off, against 0.70, and changes of crystal 0.92, against 0.36. The angle was not scored, and the height and the barrier are unchecked. Only six of the listed crystals were compared, and no film of Sb, Bi or a compound.", "properties": {}}, "warnings": ["The film is perfectly ordered, and none of its elements is let gather at a face. Its contact angle is only formal."], "caution": "Some of these results are doubtful; see the notes after them.", "work_of_adhesion_J_per_m2": 0.48, "work_to_part_J_per_m2": 0.48, "work_to_part_before_sides_relax_J_per_m2": 0.49, "work_to_part_by_PET_MAD_J_per_m2": -0.02, "given_back_as_sides_relax_J_per_m2": {"film": 0.0, "ceramic": 0.01}, "contact_angle_degrees": 131, "metal_surface_energy_J_per_m2": 1.41, "ceramic_surface_energy_mean_of_both_faces_J_per_m2": 0.22, "first_layer_above_highest_ceramic_atom_angstrom": 3.43, "first_layer_to_nearest_ceramic_atom": {"Au–C": {"least_angstrom": 3.46, "mean_angstrom": 3.55, "film_atoms": 5, "film_atoms_near_the_least": 5, "near_means_within_angstrom": 0.35}, "Cu–C": {"least_angstrom": 3.5, "mean_angstrom": 3.59, "film_atoms": 5, "film_atoms_near_the_least": 5, "near_means_within_angstrom": 0.35}}, "in_the_top_angstrom_of_a_cell_of_the_bare_face": "2 C", "area_angstrom2": 62.6, "film_principal_strains": [0.0354, -0.0626], "angle_as_laid_between_film_shortest_in_plane_bond_and_face_shortest_repeat_degrees": 4.7, "k_mesh": [6, 2, 1], "crystals": ["CuAu is indexed in P4/mmm, with a = 2.845 Å, c = 3.533 Å, as DFT relaxed it. It started from the Crystallography Open Database's entry 9004223, which PET-MAD relaxed first."], "structure_relaxed_by_PET_MAD": {"cell_angstrom": [[0.0, 4.252, 0.0], [-14.731, 0.0, 0.0], [0.0, 0.0, 32.201]], "elements": ["C", "C", "C", "C", "C", "C", "C", "C", "C", "C", "C", "C", "C", "C", "C", "C", "C", "C", "C", "C", "C", "C", "C", "C", "C", "C", "C", "C", "C", "C", "C", "C", "C", "C", "C", "C", "C", "C", "C", "C", "C", "C", "C", "C", "C", "C", "C", "C", "C", "C", "C", "C", "C", "C", "C", "C", "C", "C", "C", "C", "C", "C", "C", "C", "C", "C", "C", "C", "C", "C", "C", "C", "C", "C", "C", "C", "C", "C", "C", "C", "C", "C", "C", "C", "C", "C", "C", "C", "C", "C", "C", "C", "C", "C", "C", "C", "Cu", "Cu", "Cu", "Cu", "Cu", "Au", "Au", "Au", "Au", "Au", "Cu", "Cu", "Cu", "Cu", "Cu", "Au", "Au", "Au", "Au", "Au", "Cu", "Cu", "Cu", "Cu", "Cu", "Au", "Au", "Au", "Au", "Au", "Cu", "Cu", "Cu", "Cu", "Cu", "Au", "Au", "Au", "Au", "Au"], "positions_angstrom": [[-12.312, 4.235, 5.5], [-13.54, 2.109, 5.5], [-9.857, 4.235, 5.5], [-11.085, 2.109, 5.5], [-7.402, 4.235, 5.5], [-8.63, 2.109, 5.5], [-4.947, 4.235, 5.5], [-6.174, 2.109, 5.5], [-2.492, 4.235, 5.5], [-3.719, 2.109, 5.5], [-0.037, 4.235, 5.5], [-1.264, 2.109, 5.5], [-11.085, 0.692, 5.5], [-12.312, 2.818, 5.5], [-8.63, 0.692, 5.5], [-9.857, 2.818, 5.5], [-6.174, 0.692, 5.5], [-7.402, 2.818, 5.5], [-3.719, 0.692, 5.5], [-4.947, 2.818, 5.5], [-1.264, 0.692, 5.5], [-2.492, 2.818, 5.5], [-13.54, 0.692, 5.5], [-0.037, 2.818, 5.5], [-12.276, 0.0, 9.065], [-13.503, 2.126, 9.065], [-9.82, 0.0, 9.065], [-11.048, 2.126, 9.065], [-7.365, 0.0, 9.065], [-8.593, 2.126, 9.065], [-4.91, 0.0, 9.065], [-6.138, 2.126, 9.065], [-2.455, 0.0, 9.065], [-3.683, 2.126, 9.065], [0.0, 0.0, 9.065], [-1.228, 2.126, 9.065], [-12.276, 1.418, 9.065], [-13.503, 3.544, 9.065], [-9.82, 1.418, 9.065], [-11.048, 3.544, 9.065], [-7.365, 1.418, 9.065], [-8.593, 3.544, 9.065], [-4.91, 1.418, 9.065], [-6.138, 3.544, 9.065], [-2.455, 1.418, 9.065], [-3.683, 3.544, 9.065], [0.0, 1.418, 9.065], [-1.228, 3.544, 9.065], [-12.268, -0.121, 12.801], [-13.496, 2.005, 12.8], [-9.813, -0.121, 12.809], [-11.041, 2.005, 12.805], [-7.358, -0.121, 12.814], [-8.586, 2.005, 12.812], [-4.903, -0.121, 12.811], [-6.131, 2.005, 12.814], [-2.448, -0.121, 12.803], [-3.676, 2.005, 12.807], [0.007, -0.121, 12.799], [-1.22, 2.005, 12.801], [-11.041, 0.588, 12.804], [-12.268, 2.714, 12.801], [-8.586, 0.588, 12.812], [-9.813, 2.714, 12.808], [-6.131, 0.588, 12.814], [-7.358, 2.714, 12.814], [-3.676, 0.588, 12.808], [-4.903, 2.714, 12.811], [-1.22, 0.588, 12.802], [-2.448, 2.714, 12.804], [-13.496, 0.588, 12.8], [0.007, 2.714, 12.799], [-12.24, -0.157, 16.439], [-13.467, 1.968, 16.421], [-9.785, -0.158, 16.496], [-11.012, 1.968, 16.467], [-7.33, -0.158, 16.532], [-8.558, 1.968, 16.522], [-4.875, -0.157, 16.515], [-6.102, 1.968, 16.532], [-2.42, -0.157, 16.46], [-3.647, 1.968, 16.489], [-14.695, -0.157, 16.421], [-1.192, 1.968, 16.434], [-12.24, 1.26, 16.439], [-13.467, 3.387, 16.419], [-9.785, 1.26, 16.497], [-11.013, 3.386, 16.465], [-7.33, 1.26, 16.533], [-8.558, 3.386, 16.52], [-4.875, 1.26, 16.515], [-6.102, 3.386, 16.531], [-2.42, 1.26, 16.46], [-3.647, 3.387, 16.488], [-14.695, 1.26, 16.421], [-1.192, 3.387, 16.432], [-0.026, 4.944, 20.078], [-2.975, 4.944, 20.076], [-5.918, 4.945, 20.074], [-8.861, 4.945, 20.073], [-11.807, 4.945, 20.075], [-1.504, 7.068, 19.91], [-4.449, 7.069, 19.907], [-7.389, 7.07, 19.913], [-10.333, 7.069, 19.904], [-13.282, 7.068, 19.905], [-0.025, 7.045, 22.167], [-2.973, 7.045, 22.17], [-5.918, 7.045, 22.171], [-8.865, 7.045, 22.17], [-11.81, 7.045, 22.166], [-1.498, 4.917, 22.298], [-4.445, 4.917, 22.297], [-7.39, 4.917, 22.296], [-10.335, 4.917, 22.296], [-13.282, 4.916, 22.298], [-0.024, 4.843, 24.485], [-2.97, 4.843, 24.485], [-5.917, 4.843, 24.485], [-8.863, 4.843, 24.485], [-11.809, 4.843, 24.485], [-1.498, 6.969, 24.485], [-4.444, 6.969, 24.485], [-7.39, 6.969, 24.485], [-10.336, 6.969, 24.485], [-13.282, 6.969, 24.485], [-0.024, 6.516, 26.701], [-2.97, 6.516, 26.701], [-5.917, 6.516, 26.701], [-8.863, 6.516, 26.701], [-11.809, 6.516, 26.701], [-1.498, 4.39, 26.701], [-4.444, 4.39, 26.701], [-7.39, 4.39, 26.701], [-10.336, 4.39, 26.701], [-13.282, 4.39, 26.701]]}, "structure_relaxed_by_DFT": {"cell_angstrom": [[0.0, 4.252, 0.0], [-14.731, 0.0, 0.0], [0.0, 0.0, 32.201]], "elements": ["C", "C", "C", "C", "C", "C", "C", "C", "C", "C", "C", "C", "C", "C", "C", "C", "C", "C", "C", "C", "C", "C", "C", "C", "C", "C", "C", "C", "C", "C", "C", "C", "C", "C", "C", "C", "C", "C", "C", "C", "C", "C", "C", "C", "C", "C", "C", "C", "C", "C", "C", "C", "C", "C", "C", "C", "C", "C", "C", "C", "C", "C", "C", "C", "C", "C", "C", "C", "C", "C", "C", "C", "C", "C", "C", "C", "C", "C", "C", "C", "C", "C", "C", "C", "C", "C", "C", "C", "C", "C", "C", "C", "C", "C", "C", "C", "Cu", "Cu", "Cu", "Cu", "Cu", "Au", "Au", "Au", "Au", "Au", "Cu", "Cu", "Cu", "Cu", "Cu", "Au", "Au", "Au", "Au", "Au", "Cu", "Cu", "Cu", "Cu", "Cu", "Au", "Au", "Au", "Au", "Au", "Cu", "Cu", "Cu", "Cu", "Cu", "Au", "Au", "Au", "Au", "Au"], "positions_angstrom": [[-12.312, 4.235, 5.5], [-13.54, 2.109, 5.5], [-9.857, 4.235, 5.5], [-11.085, 2.109, 5.5], [-7.402, 4.235, 5.5], [-8.63, 2.109, 5.5], [-4.947, 4.235, 5.5], [-6.174, 2.109, 5.5], [-2.492, 4.235, 5.5], [-3.719, 2.109, 5.5], [-0.037, 4.235, 5.5], [-1.264, 2.109, 5.5], [-11.085, 0.692, 5.5], [-12.312, 2.818, 5.5], [-8.63, 0.692, 5.5], [-9.857, 2.818, 5.5], [-6.174, 0.692, 5.5], [-7.402, 2.818, 5.5], [-3.719, 0.692, 5.5], [-4.947, 2.818, 5.5], [-1.264, 0.692, 5.5], [-2.492, 2.818, 5.5], [-13.54, 0.692, 5.5], [-0.037, 2.818, 5.5], [-12.276, 0.0, 9.065], [-13.503, 2.126, 9.065], [-9.82, 0.0, 9.065], [-11.048, 2.126, 9.065], [-7.365, 0.0, 9.065], [-8.593, 2.126, 9.065], [-4.91, 0.0, 9.065], [-6.138, 2.126, 9.065], [-2.455, 0.0, 9.065], [-3.683, 2.126, 9.065], [0.0, 0.0, 9.065], [-1.228, 2.126, 9.065], [-12.276, 1.418, 9.065], [-13.503, 3.544, 9.065], [-9.82, 1.418, 9.065], [-11.048, 3.544, 9.065], [-7.365, 1.418, 9.065], [-8.593, 3.544, 9.065], [-4.91, 1.418, 9.065], [-6.138, 3.544, 9.065], [-2.455, 1.418, 9.065], [-3.683, 3.544, 9.065], [0.0, 1.418, 9.065], [-1.228, 3.544, 9.065], [-12.26, -0.125, 12.538], [-13.488, 2.002, 12.542], [-9.805, -0.125, 12.527], [-11.033, 2.002, 12.533], [-7.35, -0.125, 12.52], [-8.578, 2.002, 12.522], [-4.895, -0.125, 12.524], [-6.123, 2.002, 12.521], [-2.44, -0.125, 12.536], [-3.668, 2.002, 12.53], [0.015, -0.125, 12.543], [-1.212, 2.002, 12.54], [-11.033, 0.584, 12.533], [-12.26, 2.71, 12.538], [-8.578, 0.584, 12.522], [-9.805, 2.71, 12.527], [-6.123, 0.584, 12.521], [-7.35, 2.71, 12.52], [-3.668, 0.584, 12.53], [-4.895, 2.71, 12.524], [-1.212, 0.584, 12.541], [-2.44, 2.71, 12.536], [-13.488, 0.584, 12.542], [0.015, 2.71, 12.543], [-12.249, -0.146, 15.998], [-13.477, 1.98, 16.008], [-9.794, -0.146, 15.974], [-11.021, 1.98, 15.987], [-7.339, -0.146, 15.959], [-8.567, 1.98, 15.963], [-4.885, -0.146, 15.969], [-6.112, 1.98, 15.961], [-2.43, -0.146, 15.994], [-3.657, 1.98, 15.981], [-14.705, -0.146, 16.009], [-1.202, 1.98, 16.005], [-12.249, 1.271, 15.999], [-13.477, 3.397, 16.007], [-9.794, 1.271, 15.974], [-11.021, 3.397, 15.986], [-7.339, 1.271, 15.959], [-8.567, 3.397, 15.963], [-4.885, 1.271, 15.97], [-6.112, 3.397, 15.96], [-2.43, 1.271, 15.994], [-3.657, 3.397, 15.981], [-14.705, 1.271, 16.01], [-1.202, 3.397, 16.005], [-0.026, 4.94, 19.463], [-2.972, 4.94, 19.463], [-5.918, 4.941, 19.464], [-8.865, 4.941, 19.463], [-11.812, 4.94, 19.463], [-1.5, 7.066, 19.415], [-4.446, 7.066, 19.416], [-7.391, 7.066, 19.416], [-10.337, 7.066, 19.416], [-13.283, 7.066, 19.415], [-0.026, 7.067, 21.641], [-2.972, 7.067, 21.644], [-5.918, 7.067, 21.647], [-8.865, 7.067, 21.647], [-11.811, 7.067, 21.643], [-1.499, 4.938, 21.689], [-4.445, 4.938, 21.689], [-7.391, 4.938, 21.689], [-10.338, 4.938, 21.689], [-13.284, 4.938, 21.689], [-0.026, 4.861, 23.883], [-2.972, 4.861, 23.883], [-5.918, 4.861, 23.883], [-8.864, 4.861, 23.883], [-11.81, 4.861, 23.883], [-1.499, 6.987, 23.883], [-4.445, 6.987, 23.883], [-7.391, 6.987, 23.883], [-10.337, 6.987, 23.883], [-13.283, 6.987, 23.883], [-0.026, 6.534, 26.099], [-2.972, 6.534, 26.099], [-5.918, 6.534, 26.099], [-8.864, 6.534, 26.099], [-11.81, 6.534, 26.099], [-1.499, 4.408, 26.099], [-4.445, 4.408, 26.099], [-7.391, 4.408, 26.099], [-10.337, 4.408, 26.099], [-13.283, 4.408, 26.099]]}, "notes_on_the_results": {"warnings": ["The film lies on a thinner slab than the surface energy is for, and wasn't tried on a thicker one.", "PET-MAD has no long-range dispersion, and widens the gaps between this crystal's layers. The lowest is held 6% too wide. DFT may have stopped before the upper ones closed, so a rise of the whole top layer isn't the film's doing, and the work to part may be a little low.", "The film lies far from the ceramic, and its relaxation tested each atom's force but not the net pull on the film. So it may lie a little high, which would make the work to part a little low."]}, "run_times": ["search of a film's placings with PET-MAD (136 atoms): 132 s on 16 vCPUs (Intel Xeon).", "r²SCAN+rVV10 relaxation of a slab, 5 runs (40 to 136 atoms): 56 to 1,110 s each on 16 vCPUs (Intel Xeon)."]}